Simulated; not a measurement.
{"formula": "SrCa3(CO3)4", "space_group": "R32", "property": "second-order optical susceptibility", "method": {"name": "r²SCAN perturbation theory to third order, for the electrons at low frequency with the ions held", "program": "The DFT code, with our own scripts for the figures over directions", "known_error": "In our tests on 17 crystals with gaps over 1.5 eV in r²SCAN, a main entry was typically 15% from the one measured with infrared light and at worst 3 times it, in NaNO₂, and small entries were far rougher."}, "notes": ["The response has local fields but no excitons, and keeps r²SCAN's own gap, which is about 5.6 eV on its k-mesh, though a mesh can miss the band edges.", "d is half of χ⁽²⁾, in Voigt's notation with x along a and z along c. Symmetry, and Kleinman's at low frequency, gives the entries that aren't listed, and all change sign in the inverted crystal.", "A powder's d is Kurtz and Perry's root mean square over orientations, which ignores phase matching. The largest d is a size, without its sign.", "Miller's ratio is the powder's d over the cube of the mean linear susceptibility.", "The remaining notes are on the crystal's structure and ground state.", "The gap in r²SCAN is typically 20 to 30% too narrow, by our tests."], "caution": "Some of these results are doubtful; see the notes after them.", "values": {"powder_d_pm_per_V": 0.96, "largest_d_with_pump_and_harmonic_polarised_alike_pm_per_V": 1.4, "light_polarised_for_that_d": "along a", "d_pm_per_V": {"d11": 1.4}, "refractive_indices_for_light_polarised": {"across c": 1.659, "along c": 1.494}, "miller_ratio_pm_per_V": 0.244}, "structure": {"cell": {"a": 10.159, "c": 8.736}, "sites": [["Sr", "3a", 0, 0, 0], ["Ca", "9d", 0.5324, 0, 0], ["C", "3b", 0, 0, 0.5], ["C", "9e", 0.466, 0, 0.5], ["O", "9e", 0.5929, 0, 0.5], ["O", "9e", 0.8735, 0, 0.5], ["O", "18f", 0.0072, 0.2064, 0.8262]], "relaxed_in": "r²SCAN", "starting_structure": "a calculated one from the Alexandria database"}, "ground_state": {"method": "r²SCAN", "program": "dft", "energy_above_hull_meV_per_atom": 19, "magnetic_order": "none"}, "notes_on_the_results": {"notes": ["A vibration at Γ is imaginary, at 46i cm⁻¹, so in r²SCAN the crystal would distort, unless zero-point motion or heat holds it. The values are for the structure as it stands."]}, "run_times": {"this_property": ["r²SCAN DFPT Raman tensors and χ⁽²⁾ with their ground state (20 atoms, 3×3×3 k-mesh, further k-points of its own for the field's response): 48 s on 16 vCPUs (Intel Xeon)."]}}